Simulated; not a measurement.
{"formula": "La3CuAu3", "space_group": "Imm2", "property": "relaxed structure and formation energy", "method": {"name": "r²SCAN", "program": "our DFT code", "known_error": "On alloys and other crystals with few anions or none in our tests, it missed measured formation enthalpies by 0.05 eV per atom and volumes by 1.5% on average. Its competing phases and elements may have used any of our builds. Put on one zero, their energies agreed within 0.13 meV per atom in nine of ten, but about one magnetic run in fifty ended in another state."}, "notes": ["A learned potential took the relaxation's first steps, and DFT finished it. No distortion of lower symmetry was looked for, except any that an order of spins or orbitals brings, so the crystal may be unstable against one.", "The values with spin–orbit coupling rest on a further run, with no atom moved. All the others leave it out. In our tests on six compounds, our DFT code and VASP differed by 0.01 eV per atom on average in the coupling's effect on the formation energy.", "The hull is built from a list of measured and predicted phases of these elements, in the same method. Most of those were relaxed by a learned potential and then loosely by DFT, which in a few left the potential's cell as it was.", "In our tests the cohesive energies of 22 transition metals missed by 0.4 eV per atom on average, and a compound carries its elements' errors in proportion.", "The states at the Fermi level are averaged over about 0.1 eV.", "A label such as La1 counts that element's sites, in the structure's order.", "The formation energy is relative to double hcp La, fcc Cu and fcc Au.", "Our list of phases has no other structure of this formula, so none was compared."], "values": {"formation_energy_eV_per_atom": -0.742, "energy_above_hull_meV_per_atom": 32, "cohesive_energy_eV_per_atom": 4.45, "band_gap_eV": 0.0, "states_at_fermi_level_per_eV_per_atom": 0.81, "unenhanced_sommerfeld_coefficient_mJ_per_K2_per_mol_of_atoms": 1.91, "density_g_per_cm3": 9.84, "volume_Å3_per_atom": 25.82, "magnetic_order": "none", "formation_energy_with_spin_orbit_eV_per_atom": -0.766, "band_gap_with_spin_orbit_eV": 0.0, "states_at_fermi_level_with_spin_orbit_per_eV_per_atom": 0.75, "dimensions_of_bonding": 3, "is_polar": true, "nearest_neighbours_Å": {"Cu–Au": 2.52, "Au–Au": 2.94, "La–Cu": 2.98, "La–Au": 3.09}, "neighbours": {"La1": "2 Cu at 2.98 Å, 5 Au (4 at 3.13 and 1 at 3.30 Å) and 8 La (2 at 4.00, 4 at 4.10 and 2 at 4.20 Å)", "La2": "7 Au (4 at 3.09, 2 at 3.12 and 1 at 3.51 Å) and 6 La (2 at 4.00 and 4 at 4.10 Å)", "La3": "8 Au (4 at 3.27, 2 at 3.42 and 2 at 3.65 Å), 4 Cu at 3.31 Å and 2 La at 4.00 Å", "Cu": "3 Au (1 at 2.52 and 2 at 2.71 Å) and 6 La (2 at 2.98 and 4 at 3.31 Å)", "Au1": "2 Cu at 2.71 Å (115° apart) and 7 La (4 at 3.13, 2 at 3.42 and 1 at 3.51 Å)", "Au2": "2 Au at 2.94 Å and 7 La (4 at 3.09, 1 at 3.30 and 2 at 3.65 Å)", "Au3": "1 Cu at 2.52 Å, 2 Au at 2.94 Å and 6 La (2 at 3.12 and 4 at 3.27 Å)"}, "lowest_mixture_of_other_formulas": [{"formula": "LaAu", "space_group": "Cmcm", "share_of_atoms": 0.769, "formation_energy_eV_per_atom": -0.9, "structure_is_from": "the Materials Project"}, {"formula": "LaCu13", "space_group": "Fm-3c", "share_of_atoms": 0.154, "formation_energy_eV_per_atom": -0.077, "structure_is_from": "the Materials Project"}, {"formula": "La3Au4", "space_group": "R-3", "share_of_atoms": 0.077, "formation_energy_eV_per_atom": -0.904, "structure_is_by_analogy": true}], "energy_above_that_mixture_meV_per_atom": 32}, "structure": {"cell": {"a": 4.002, "b": 4.571, "c": 19.759}, "sites": [["La", "2a", 0, 0, 0], ["La", "2a", 0, 0, 0.3607], ["La", "2b", 0, 0.5, 0.1785], ["Cu", "2b", 0, 0.5, 0.6119], ["Au", "2a", 0, 0, 0.5384], ["Au", "2a", 0, 0, 0.8331], ["Au", "2b", 0, 0.5, 0.7394]], "relaxed_in": "r²SCAN", "before_relaxation": {"source": "a calculated one from the Alexandria database", "space_group": "Imm2", "cell": {"a": 4.042, "b": 4.588, "c": 19.826}, "sites": [["La", "2a", 0, 0, 0], ["La", "2a", 0, 0, 0.362], ["La", "2b", 0, 0.5, 0.179], ["Cu", "2b", 0, 0.5, 0.6123], ["Au", "2a", 0, 0, 0.5386], ["Au", "2a", 0, 0, 0.8348], ["Au", "2b", 0, 0.5, 0.7407]]}}, "notes_on_the_results": {"notes": ["No lower state came from starting with parallel or opposed spins."]}, "run_times": {"relaxation_and_ground_state": ["The learned potential PET-MAD, first guess at the structure, which DFT may not use (7 atoms): 12 s on 4 vCPUs (AMD EPYC).", "Our DFT code, r²SCAN single point, 9 runs (7 atoms): from 12 s (200 k-points, light settings) to 39 s (200 k-points, spin-polarised, light settings) on 4 vCPUs, summing to 4.2 min.", "Our DFT code, r²SCAN single point, 2 runs (14 atoms, 100 k-points, spin-polarised, light settings): 24 to 30 s each on 16 vCPUs (AMD EPYC).", "Our DFT code, r²SCAN relaxation (7 atoms, 200 k-points, 5 steps): 36 s on 4 vCPUs (AMD EPYC).", "Our DFT code, r²SCAN relaxation (7 atoms, 480 k-points, 4 steps): 20 s on 16 vCPUs (AMD EPYC).", "Our DFT code, r²SCAN single point with band energies (7 atoms, 240 k-points, bands at 239 k-points): 19 s on 16 vCPUs (AMD EPYC).", "Our DFT code, r²SCAN single point with density of states (7 atoms, 147 k-points, 1,176-point k-mesh for the density of states): 15 s on 16 vCPUs (AMD EPYC).", "Our DFT code, r²SCAN+SOC single point with density of states (7 atoms, 147 k-points, 1,176-point k-mesh for the density of states): 46 s on 16 vCPUs (AMD EPYC).", "Together these used 61 vCPU-minutes."]}}